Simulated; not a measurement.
{"formula": "Ba3SrPd8", "space_group": "R3m", "property": "relaxed structure and formation energy", "method": {"name": "r²SCAN", "program": "dft", "known_error": "On alloys and other crystals with few anions or none in our tests, it missed measured formation enthalpies by 0.05 eV per atom and volumes by 1.5% on average. Its competing phases and elements may have used any of our builds. Put on one zero, their energies agreed within 0.13 meV per atom in nine of ten, but about one magnetic run in fifty ended in another state."}, "notes": ["A learned potential took the relaxation's first steps, and DFT finished it. No distortion of lower symmetry was looked for, except any that an order of spins or orbitals brings, so the crystal may be unstable against one.", "The hull is built from a list of measured and predicted phases of these elements, in the same method. Most of those were relaxed by a learned potential and then loosely by DFT, which in a few left the potential's cell as it was.", "In our tests the cohesive energies of 22 transition metals missed by 0.4 eV per atom on average, and a compound carries its elements' errors in proportion.", "The states at the Fermi level are averaged over about 0.1 eV.", "A label such as Ba1 counts that element's sites, in the structure's order.", "The formation energy is relative to bcc Ba, fcc Sr (ferromagnetic in r²SCAN, unlike the real metal; the moments lower that metal by about 8 meV per Sr atom) and fcc Pd (ferromagnetic in r²SCAN, unlike the real metal; the moments lower that metal by about 10 meV per Pd atom).", "Our list of phases has no other structure of this formula, so none was compared."], "structure": {"cell": {"a": 5.639, "c": 27.646}, "sites": [["Ba", "3a", 0, 0, 0], ["Ba", "3a", 0, 0, 0.125], ["Ba", "3a", 0, 0, 0.5004], ["Sr", "3a", 0, 0, 0.6254], ["Pd", "3a", 0, 0, 0.3124], ["Pd", "3a", 0, 0, 0.8128], ["Pd", "9b", 0.1665, 0.8335, 0.8971], ["Pd", "9b", 0.1673, 0.8327, 0.395]], "relaxed_in": "r²SCAN", "before_relaxation": {"source": "a calculated one from the Alexandria database", "space_group": "R3m", "cell": {"a": 5.716, "c": 27.929}, "sites": [["Ba", "3a", 0, 0, 0], ["Ba", "3a", 0, 0, 0.1253], ["Ba", "3a", 0, 0, 0.5008], ["Sr", "3a", 0, 0, 0.6258], ["Pd", "3a", 0, 0, 0.3126], ["Pd", "3a", 0, 0, 0.8131], ["Pd", "9b", 0.1664, 0.8336, 0.8974], ["Pd", "9b", 0.1674, 0.8326, 0.3951]]}}, "values": {"formation_energy_eV_per_atom": -0.644, "energy_above_hull_meV_per_atom": 7, "cohesive_energy_eV_per_atom": 4.04, "band_gap_eV": 0.0, "states_at_fermi_level_per_eV_per_atom": 0.28, "unenhanced_sommerfeld_coefficient_mJ_per_K2_per_mol_of_atoms": 0.66, "density_g_per_cm3": 8.84, "volume_Å3_per_atom": 21.15, "magnetic_order": "none", "dimensions_of_bonding": 3, "is_polar": true, "nearest_neighbours_Å": {"Pd–Pd": 2.79, "Sr–Pd": 3.27, "Ba–Pd": 3.28}, "neighbours": {"Ba1": "12 Pd (3 at 3.28, 6 at 3.29 and 3 at 3.31 Å), 3 Sr at 3.45 Å and 1 Ba at 3.46 Å", "Ba2": "12 Pd (3 at 3.31, 6 at 3.32 and 3 at 3.34 Å) and 4 Ba at 3.46 Å", "Ba3": "12 Pd (3 at 3.31, 6 at 3.32 and 3 at 3.34 Å), 1 Sr at 3.46 Å and 3 Ba at 3.46 Å", "Sr": "12 Pd (3 at 3.27, 6 at 3.29 and 3 at 3.30 Å) and 4 Ba (3 at 3.45 and 1 at 3.46 Å)", "Pd1": "6 Pd (3 at 2.79 and 3 at 2.81 Å), 3 Sr at 3.30 Å and 3 Ba at 3.31 Å [icosahedron]", "Pd2": "6 Pd at 2.84 Å and 6 Ba at 3.31 Å [icosahedron]", "Pd3": "6 Pd (1 at 2.79, 4 at 2.82 and 1 at 2.84 Å), 4 Ba (1 at 3.28, 2 at 3.32 and 1 at 3.34 Å) and 2 Sr at 3.29 Å [icosahedron]", "Pd4": "6 Pd (3 at 2.81, 2 at 2.83 and 1 at 2.84 Å), 1 Sr at 3.27 Å and 5 Ba (2 at 3.29, 2 at 3.32 and 1 at 3.34 Å) [icosahedron]"}, "lowest_mixture_of_other_formulas": [{"formula": "BaPd2", "space_group": "Fd-3m", "share_of_atoms": 0.75, "formation_energy_eV_per_atom": -0.648, "structure_is_from": "the Materials Project"}, {"formula": "SrPd2", "space_group": "Fd-3m", "share_of_atoms": 0.25, "formation_energy_eV_per_atom": -0.661, "structure_is_from": "the Materials Project"}], "energy_above_that_mixture_meV_per_atom": 7}, "notes_on_the_results": {"notes": ["The relaxed crystal is itself among the listed phases, one from Alexandria.", "No lower state came from starting with parallel spins."]}, "run_times": {"relaxation_and_ground_state": ["The learned potential PET-MAD, first guess at the structure, which DFT may not use (12 atoms): 12 s on 4 vCPUs (Intel Xeon).", "r²SCAN single point, 5 runs (12 atoms): from 14 s (32 k-points, spin-polarised) to 30 s (196 k-points, spin-polarised, light settings) on 4 vCPUs (AMD EPYC), summing to 1.9 min.", "r²SCAN relaxation (12 atoms, 196 k-points, 4 steps): 13 s on 16 vCPUs (AMD EPYC).", "r²SCAN single point with band energies, 4 runs (12 atoms, 196 k-points): from 14 s (bands at 55 k-points) to 49 s (bands at 301 k-points) on 16 vCPUs (AMD EPYC), summing to 97 s.", "Together these used 38 vCPU-minutes."]}}